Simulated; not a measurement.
{"formula": "C11H9BrN2O2", "space_group": "P-1", "property": "spin–orbit splittings at the band edges", "method": {"name": "r²SCAN with spin–orbit coupling", "program": "dft", "known_error": "In our tests on 11 semiconductors with no atom heavier than tellurium, r²SCAN's split-off energies were typically 5% under the measured ones (in Carrier and Wei, arXiv:cond-mat/0403409), while its gaps are usually too narrow, and its spin splittings have had only one test against measurement (Sakano et al., arXiv:1205.3005)."}, "notes": ["The bands, and so the gap, were made self-consistent with spin–orbit coupling, with no atom moved.", "The crystal has an inversion, which with time reversal keeps every level twofold, so no band's spins are split.", "Coordinates of k are in the reciprocal axes of the conventional cell.", "The remaining notes are on the crystal's structure and ground state.", "In a crystal of molecules, the gap in r²SCAN+rVV10 was typically 35 to 45% narrower than by G₀W₀ in our tests."], "values": {"r²SCAN_gap_without_the_coupling_eV": 3.14, "r²SCAN_gap_with_the_coupling_eV": 3.14, "valence_top_at": "near k = (0.48, −0.19, 0.33)", "conduction_bottom_at": "near k = (−0.13, 0.46, 0.17)", "valence_spin_splitting_meV": 0, "valence_spin_splitting_coefficient_α_eV_Å": 0, "conduction_spin_splitting_meV": 0, "conduction_spin_splitting_coefficient_α_eV_Å": 0}, "structure": {"cell": {"a": 4.871, "b": 9.219, "c": 11.614, "alpha": 79.02, "beta": 84.77, "gamma": 86.33}, "sites": [["C", "2i", 0.0055, 0.1888, 0.0976], ["C", "2i", 0.0394, 0.4441, 0.6882], ["C", "2i", 0.0358, 0.3346, 0.8954], ["C", "2i", 0.0538, 0.9692, 0.7059], ["C", "2i", 0.0644, 0.6557, 0.2151], ["C", "2i", 0.1366, 0.9286, 0.8197], ["C", "2i", 0.1876, 0.0821, 0.6139], ["C", "2i", 0.245, 0.5348, 0.7026], ["C", "2i", 0.241, 0.4286, 0.9079], ["C", "2i", 0.3455, 0.5283, 0.8113], ["C", "2i", 0.3458, 0.0066, 0.8523], ["H", "2i", 0.0413, 0.5497, 0.3965], ["H", "2i", 0.0322, 0.1628, 0.575], ["H", "2i", 0.3439, 0.138, 0.6477], ["H", "2i", 0.2337, 0.8278, 0.0345], ["H", "2i", 0.2146, 0.1702, 0.2541], ["H", "2i", 0.226, 0.7268, 0.225], ["H", "2i", 0.3196, 0.4235, 0.9924], ["H", "2i", 0.2807, 0.0279, 0.5429], ["H", "2i", 0.5061, 0.5995, 0.8216], ["O", "2i", 0.1508, 0.0935, 0.327], ["O", "2i", 0.1999, 0.2486, 0.1313], ["N", "2i", 0.0791, 0.7711, 0.0121], ["N", "2i", 0.4855, 0.9259, 0.121], ["Br", "2i", 0.3977, 0.671, 0.5716]], "relaxed_in": "r²SCAN+rVV10", "starting_structure": "a measured one from the Crystallography Open Database"}, "ground_state": {"method": "r²SCAN+rVV10", "program": "dft", "energy_above_hull_meV_per_atom": 278, "magnetic_order": "none"}, "notes_on_the_results": {"notes": ["Without the coupling, neither edge is a threefold level that lies clear of the other bands, so no split-off energy is given.", "The remaining notes are on the crystal's structure and ground state.", "Its volume ends 6% smaller than in the measured structure from which it began. The calculation leaves out thermal and zero-point expansion."]}, "run_times": {"this_property": ["r²SCAN single point, 2 runs (50 atoms): 6 s (20 k-points) and 20 s (84 k-points) on 16 vCPUs (Intel Xeon).", "r²SCAN single point with band energies, 2 runs (50 atoms, 20 k-points): 16 s (bands at 83 k-points) and 18 s (bands at 108 k-points) on 16 vCPUs.", "r²SCAN+SOC single point with band energies (50 atoms, 20 k-points, with a search for the band edges over many further k-points): 34 s on 16 vCPUs (Intel Xeon).", "Together these used 25 vCPU-minutes."]}}